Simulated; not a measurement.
{"formula": "Ca2CoCu3Ge4", "space_group": "P-4m2", "property": "plasma frequency and Fermi velocity", "method": {"name": "r²SCAN", "program": "The DFT code and BoltzTraP2 26.3.1", "known_error": "In our tests on 28 metals, its plasma frequencies missed the measured ones by 13% in the median and were mostly too high, most of all in the magnets Fe and FeSn, at 1.7 and 2.6 times the measured."}, "notes": ["BoltzTraP2 interpolated the bands from 1066 irreducible k-points. The sums over the Fermi surface are at 300 K, without spin–orbit coupling. The plasma frequency is Drude's, unscreened. All electrons are taken to have one mean free path λ, which isn't calculated. Correlations that make electrons heavier are left out.", "These are the figures of the magnetic order that is given, and can change much with that order.", "The remaining notes are on the crystal's structure and ground state.", "r²SCAN puts the magnetic metals Cr, Fe and Co too low in energy beside many of their compounds, so one that has been made can seem unstable, most of all where that element is among its competing phases.", "r²SCAN can give a metal moments that are too large, or that the real one lacks, and can choose the wrong order."], "values": {"plasma_frequency_eV": 3.62, "rms_fermi_velocity_1e5_m_per_s": 4.81, "resistivity_times_mean_free_path_1e-16_ohm_m2": 20.9, "lowest_plasma_frequency_eV": 2.14, "highest_plasma_frequency_eV": 4.17, "resistivity_times_mean_free_path_along_best_axis_1e-16_ohm_m2": 16.5, "resistivity_times_mean_free_path_along_worst_axis_1e-16_ohm_m2": 44.1}, "structure": {"cell": {"a": 4.096, "c": 10.194}, "sites": [["Ca", "2g", 0, 0.5, 0.2448], ["Co", "1a", 0, 0, 0], ["Cu", "1b", 0.5, 0.5, 0], ["Cu", "2g", 0, 0.5, 0.6361], ["Ge", "1c", 0.5, 0.5, 0.5], ["Ge", "1d", 0, 0, 0.5], ["Ge", "2g", 0, 0.5, 0.8728]], "relaxed_in": "r²SCAN", "starting_structure": "a calculated one from the Alexandria database"}, "ground_state": {"method": "r²SCAN", "program": "dft", "energy_above_hull_meV_per_atom": 50, "magnetic_order": "antiferromagnetic"}, "notes_on_the_results": {"notes": ["The plasma frequency is 4.17 eV in the ab plane and 2.14 along c, with a root mean square of 3.62. On their own k-mesh, these sums have 0.37 states per eV and atom at the Fermi level.", "The resistivity times λ is 16.5 × 10⁻¹⁶ Ω m² in the ab plane and 44.1 along c, with a harmonic mean of 20.9."]}, "run_times": {"this_property": ["r²SCAN single point with band energies, 12 runs (20 atoms, 288 k-points, spin-polarised): from 65 s (bands at 30 k-points) to 5.8 min (bands at 356 k-points) on 16 vCPUs, summing to 41 min.", "BoltzTraP2, band interpolation and Boltzmann transport, 5 runs (20 atoms): from 4 s (16 bands, 30 irreducible k-points) to 19 s (20 bands, 1,066 irreducible k-points) on 4 vCPUs, summing to 58 s.", "Together these used 11 vCPU-hours."]}}